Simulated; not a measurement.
{"step": "N2H4* + F* → NH2NH* + HF*", "face": "Ir(211)", "about": "Part of a network of reactions for the thermal atomic layer deposition of Ir on itself. The slab was cut from the crystal at rev-vdW-DF2's lattice (a = 3.859 Å), and is 8.5 Å thick, with its lowest 50% of atoms held. It has (111) terraces three atoms wide, between (100) steps. In rev-vdW-DF2's tests of this slab with Cl, CO and an adatom, a finer k-mesh than the energies' moved an energy of adsorption by up to 0.008 eV (0.4%), a wider cell (where the site was the same) by 0.009 eV (0.5%), and more held layers by 0.02 eV (1.2%), where the percentages are of those energies' mean size.", "method": "Plane-wave PAW DFT in our DFT code. rev-vdW-DF2 made the structures and vibrations, from starts that learned potentials proposed, and r²SCAN+rVV10, optB88-vdW and RPBE are single points on those structures. optB88-vdW is close kin to rev-vdW-DF2, so their agreement shows little, and RPBE has no dispersion, so it binds large fragments too weakly. A star marks what is adsorbed. Each fragment is alone in its cell on a clean face, where a film that grows is crowded and rough. Energies are electronic, with no zero-point energy unless they say so. The slab is Ir72, with its lowest 36 atoms held, in a cell of 1.09 nm² by 25 Å, with a dipole correction. Its k-mesh is 2×2 shifted for structures and 3×3 shifted for energies, which are extrapolated from a Gaussian smearing of 0.2 eV. Each energy had a search for lower electronic states. rev-vdW-DF2's also tested for a magnet, and the other methods have spin only where it found one. Wavenumbers are with the slab held still, so by the reduced mass the stretch of a bond to one of its atoms is too low, by up to about half where that atom is much the lighter. Reactants and products are each at their lowest found, and apart, from runs that aren't among those timed here. Atoms count as bonded within 1.22 times the sum of their covalent radii plus 0.1 Å, and hollows of different stacking aren't told apart.", "search": "The learned potential PET-MAD began 18 scans and 40 guesses with the bonds half made, and refined the lowest, which it also tried at 24 other places. Another learned potential climbed from 32 copies of the lowest tops. DFT tried 4 of the lowest paths, and a lower one may exist. Moves between sites and conformers are taken to be faster than the step. One calculator jumped between all these structures, which is the likely cause of any warning on its trajectory's energy.", "known_errors": ["Against 15 barriers of small molecules on Ru, Rh, Ir and NiAl, derived from measurements (three are those of functionals that match molecular beams, one of them RPBE), the mean absolute error was 0.41 eV (46% of the mean size) in rev-vdW-DF2, 0.50 (55%) in r²SCAN+rVV10, 0.35 (39%) in optB88-vdW and 0.16 (18%) in RPBE. On average rev-vdW-DF2 put the 7 from the gas 0.56 eV (77%) too low, the 5 splittings on the surface 0.29 eV (31%) too low and the 3 recombinations 0.28 eV (22%) too high. In rev-vdW-DF2, 29 differences between them of over 0.2 eV (0.87 on average) were 58% off, and 86% had the right sign. So rev-vdW-DF2 missed our pass mark (0.2 eV and 25%, with differences under 50% off and 85% right in sign). RPBE met it. Trends between faces are barely tested. No measured case had a halogen, a precursor or a large ligand, or was on Mo or a silicide.", "A random 162 steps were searched again on PET-MAD alone, about three times as hard and from another seed. In rev-vdW-DF2 its top was over 0.1 eV lower (about 14% of a typical barrier) in 24, and that much higher in 11. Only 10 of the lower ones were converged saddles that lead to the products, and those were at most 0.5 eV lower.", "As a test of the program alone, VASP made r²SCAN+rVV10 single points on the same structures for 1099 steps of smaller fragments without spin. Its barriers differed from our DFT code's by a mean 0.004 eV (0.6% of their mean size), and by at most 0.03."], "outcome": "The top is a saddle that was converged on DFT's forces, with a negative curvature along its mode. DFT relaxations from its two sides gave the structures before and after it. Those could stop at 0.05 eV/Å, so either may be a shelf and no true minimum.", "top_above_the_reactants_eV": {"rev-vdW-DF2": 0.27, "r²SCAN+rVV10": 0.4, "optB88-vdW": 0.26, "RPBE": 0.25, "range": "0.15 eV, 51% of their mean size (0.14 eV without RPBE)"}, "reaction_energy_eV": {"rev-vdW-DF2": 0.32, "r²SCAN+rVV10": 0.41, "optB88-vdW": 0.37, "RPBE": 0.34, "range": "0.09 eV, 25% of their mean size (0.09 eV without RPBE)", "signs": "agree"}, "rates": {"about": "By transition-state theory, at kT/h over the highest in free energy of the top and the two sides, with no tunnelling, diffusion or count of equivalent paths. Where two fragments meet, a constant is per site, and is to be multiplied by both coverages. The adsorbate's atoms vibrate harmonically on a rigid slab, with imaginary modes and those under 50 cm⁻¹ raised to that, which understates the entropy of what is loosely bound.", "°C": [200, 300, 400], "forward": {"rev-vdW-DF2_zero_point_change_to_the_top_eV": -0.1, "rev-vdW-DF2_prefactor_over_the_top_at_300_°C_per_s": "1.9e+12", "log10_rate_constant_per_s": {"rev-vdW-DF2": [10.4, 10.7, 11.0], "r²SCAN+rVV10": [9.1, 9.6, 10.0], "optB88-vdW": [10.5, 10.9, 11.1], "RPBE": [10.6, 10.9, 11.1], "range": [1.5, 1.3, 1.1], "range_without_RPBE": [1.4, 1.3, 1.1]}}, "backward": {"rev-vdW-DF2_zero_point_change_to_the_top_eV": -0.01, "rev-vdW-DF2_prefactor_over_the_top_at_300_°C_per_s": "5.7e+11", "log10_rate_constant_per_s": {"rev-vdW-DF2": [12.5, 12.3, 12.2], "r²SCAN+rVV10": [12.1, 12.0, 11.9], "optB88-vdW": [13.0, 12.8, 12.6], "RPBE": [12.9, 12.7, 12.5], "range": [0.9, 0.8, 0.7], "range_without_RPBE": [0.9, 0.8, 0.7]}}}, "in_rev-vdW-DF2": {"apart": {"N2H4*": "N to 1 Ir (×2)", "F*": "F to 2 Ir", "HF*": "no bond to the slab", "NH2NH*": "N to 2 Ir; N to 1 Ir"}, "along_the_path": {"before": {"eV_against_the_top_on_the_structures_mesh": -0.25, "parting_N4–H6_Å": 1.05, "forming_H6–F7_Å": 1.81, "bonded": "N to 1 Ir (×2); F to 1 Ir"}, "top": {"eV_against_the_top_on_the_structures_mesh": 0.0, "parting_N4–H6_Å": 1.42, "forming_H6–F7_Å": 1.07, "bonded": "N to 1 Ir (×2)"}, "after": {"eV_against_the_top_on_the_structures_mesh": -0.03, "parting_N4–H6_Å": 1.62, "forming_H6–F7_Å": 0.99, "bonded": "N to 1 Ir (×2)"}}, "at_the_top": {"bonds_to_the_slab_Å": {"N1–Ir(s)": [2.13], "N4–Ir(s)": [2.07]}, "own_bonds_Å": {"N1–H2": 1.03, "N1–H3": 1.03, "N1–N4": 1.47, "N4–H5": 1.03, "H6–F7": 1.07}, "bader_charge_e": -0.29, "bader_charges_e": {"N1": -0.67, "H2": 0.4, "H3": 0.41, "N4": -0.69, "H5": 0.36, "H6": 0.63, "F7": -0.74}, "work_function_eV": {"clean": 5.53, "with_it": 4.52}, "d_band_centre_of_the_bonded_atoms_when_clean_eV": -1.9, "largest_move_of_a_slab_atom_Å": 0.08, "wavenumbers_cm-1": "87i 79 112 166 216 349 400 490 632 705 855 1090 1150 1190 1278 1329 1509 1610 3280 3333 3387", "structure_Å": "N1 0.00 0.00 1.93; H2 -0.35 -0.65 2.65; H3 0.93 0.36 2.21; N4 -0.90 1.14 1.76; H5 -1.47 1.26 2.61; H6 0.07 2.17 1.63; F7 0.99 2.72 1.64; Ir(s) 0.08 -0.96 0.04; Ir(s) -2.04 0.79 0.06"}}, "notes": ["In rev-vdW-DF2, optB88-vdW, RPBE the top lies below the reactants or the products, so the barrier is only the rise to the higher of those."], "run_times": ["a search for a fragment's poses with the learned potential PET-MAD (78 atoms): 273 s on 16 vCPUs (Intel Xeon).", "a search for a step's saddles with the learned potential PET-MAD (79 atoms): 1,685 s on 16 vCPUs (Intel Xeon).", "rev-vdW-DF2 search for a saddle and its ends in our DFT code, with the learned potential PET-MAD choosing the steps, 2 runs (79 atoms): 400 to 877 s each on 16 vCPUs (AMD EPYC, Intel Xeon).", "rev-vdW-DF2 relaxation of a slab in our DFT code (72 atoms): 37 s on 16 vCPUs (AMD EPYC).", "rev-vdW-DF2 single point on a slab in our DFT code, with a search for lower electronic states, 3 runs (72 to 79 atoms): 23 to 933 s each on 16 vCPUs (AMD EPYC, Intel Xeon).", "r²SCAN+rVV10 single point on a slab in our DFT code, with a search for lower electronic states, 2 runs (72 to 79 atoms): 120 to 163 s each on 16 vCPUs (AMD EPYC).", "optB88-vdW single point on a slab in our DFT code, with a search for lower electronic states, 2 runs (72 to 79 atoms): 48 to 107 s each on 16 vCPUs (AMD EPYC).", "RPBE single point on a slab in our DFT code, with a search for lower electronic states, 2 runs (72 to 79 atoms): 37 to 155 s each on 16 vCPUs (AMD EPYC, Intel Xeon).", "searches for saddles and their ends with a learned potential, and not DFT (79 atoms): 29 s on one shared H100.", "rev-vdW-DF2 force constants of an adsorbate by finite differences in our DFT code, 2 runs (79 atoms): 341 to 867 s each on 16 vCPUs (AMD EPYC, Intel Xeon)."]}